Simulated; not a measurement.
{"formula": "BaSi6ON8", "space_group": "Imm2", "property": "point defect", "of": {"defect": "Yb on Ba's site"}, "method": {"name": "r²SCAN supercell at one k-point, searched from several starting structures in PBEsol, corrected for its size, and set against HSE06's band edges", "program": "VASP 6.6.1, with our DFT code for the band edges and the permittivity, and pydefect 0.10.1 for the correction", "known_error": "Levels of a 4f shell weren't checked against measurement, but in r²SCAN Eu's lay 1.1 and 2.9 eV nearer the valence band, in two crystals, than an empirical model of spectra puts them; formation energies were 0.5 eV off for Schottky and Frenkel pairs, nearly all in halides, and a like calculation of neutral oxygen vacancies was 0.8 eV off."}, "notes": ["Charges from +2 to −2 were calculated, in a supercell of 64 atoms whose images lie 9.5 Å apart. There, at one mean-value k-point, away from Γ, VASP relaxed 16 defect structures with PBEsol, and then, with r²SCAN, the best at each charge that the defect held. A relaxation stops, often at its first step in the second functional, once it is predicted to gain under 4 meV more in the first or 8 meV in the second, and that gain is counted. One that runs out of steps may have up to 50 meV left. The size correction (after Kumagai and Oba) uses a static permittivity of 11.3 to 11.9 by axis.", "An electron that might trap itself beside it wasn't sought. Places off the site weren't searched at a charge of 0, and so small an ion may lie lower at one. Only the nearest neighbours are listed, so longer bonds may be left out.", "The remaining notes are on the crystal's structure and ground state.", "The gap in r²SCAN is typically 20 to 30% too narrow, by our tests."], "caution": "Some of these results are doubtful; see the notes after them.", "values": {"stable_charges": null, "transition_levels": null, "formation_energy_with_fermi_level_at_valence_band_top_eV": null, "formation_energy_with_fermi_level_in_mid_gap_eV": null}, "structure": {"cell": {"a": 8.12, "b": 9.717, "c": 4.841}, "sites": [["Ba", "2a", 0, 0, 0], ["Si", "4d", 0, 0.339, 0.4615], ["Si", "8e", 0.1959, 0.3406, 0.9653], ["O", "2b", 0, 0.5, 0.379], ["N", "4c", 0.2282, 0, 0.4356], ["N", "4d", 0, 0.3121, 0.8111], ["N", "8e", 0.1747, 0.2776, 0.3037]], "relaxed_in": "r²SCAN", "starting_structure": "a calculated one from the Materials Project"}, "ground_state": {"method": "r²SCAN", "program": "our DFT code", "energy_above_hull_meV_per_atom": 0, "magnetic_order": "none"}, "notes_on_the_results": {"notes": ["The band edges are HSE06's, by our DFT code, 5.6 eV apart. Aligned by the mean electrostatic potential, HSE06's valence-band top lies 0.66 eV below r²SCAN's, and its conduction-band bottom 0.19 eV above r²SCAN's, whose gap is 4.77 eV with the supercell's settings. Unless it is said below, a deep level stays put while those edges move, so its depth changes by that edge's shift.", "The defect's levels aren't settled, since at a charge of +2 a run didn't finish or didn't settle.", "The study goes on without counting those runs of the defect, so none of the numbers below is settled. As the Fermi level rises through the gap, the defect's charge goes from +1 to 0, then −2. (+1/0) lies 1.72 eV above the valence-band top and 3.91 eV below the conduction-band bottom. (0/−2) lies 5.02 eV above the valence-band top and 0.60 eV below the conduction-band bottom. It takes more than one electron at once, but there the charge −1 lies 0.05 eV higher, so near that a negative U isn't shown.", "At a charge of 0, it has 5 N at 2.39 to 2.93 Å, where Ba had 10 N at 2.81 to 3.38 Å (of which 5 N are now 3.60 to 3.88 Å away), and lies 0.8 Å off the site. At a charge of +1, with one unpaired electron and 71% of the atoms' spin on one Yb, it has 5 N at 2.32 to 2.85 Å, where Ba had 10 N at 2.81 to 3.38 Å (of which 5 N are now 3.66 to 3.95 Å away), and lies 0.9 Å off the site. At a charge of −2, it has 5 N at 2.33 to 3.01 Å and 1 Si at 2.80 Å, where Ba had 10 N at 2.81 to 3.38 Å (of which 5 N are now 3.72 to 4.20 Å away), and lies 1.1 Å off the site.", "Formation energy, not settled: 1.14 eV with the Fermi level in mid-gap (−0.58 eV at the valence-band top and −0.06 eV at the conduction-band bottom), under the conditions of growth that favour the defect most, with chemical potentials, counted from the elements at 0 K, of −1.59 eV for Yb and −1.83 eV for Ba, in equilibrium with solid Si₃N₄ from the Materials Project, solid BaSi₇N₁₀ from the Materials Project, solid BaSi₆N₈ from the Materials Project and solid Yb₃SiO₆ (structure by analogy). Where the energy is below zero, the defect would form until it had moved the Fermi level.", "At a charge of +1 the defect can capture an electron from the conduction-band bottom, which frees 3.91 eV. Its luminescence isn't settled, since its levels aren't, so these numbers are only for information. The atoms then move, by 1.6 amu^½ Å in mass-weighted distance, and give 0.52 eV to phonons, so the emission peaks at 3.39 eV. Of that relaxation, 0.33 eV is the correction for the cell's size, mostly for the ions' polarisation beyond it. The motion and its forces are only those within the cell. By the forces that set off that motion, the phonons' mean energy is 92 meV, and so the Huang–Rhys factor is 5.6. That makes the band 0.51 eV wide at half its height in the cold, and 0.53 eV at 300 K. The two states' parabolas cross 5.6 eV up, which is the classical barrier to capture without light. Any error in HSE06's gap passes into these energies.", "At a charge of +2 at least one starting structure didn't settle, or rearranged the whole cell, and is left out. Where Yb has a partly filled d or f shell, its levels are less sure, since r²SCAN misplaces such a shell. Spin–orbit coupling is left out, though it is strong in the f shell of Yb."]}, "run_times": {"this_property": ["Our DFT code, r²SCAN single point (16 atoms, 45 k-points): 7 s on 4 vCPUs (AMD EPYC).", "Our DFT code, HSE06 single point with band energies (16 atoms, 32 k-points, bands at 3 k-points): 35 s on 16 vCPUs (AMD EPYC).", "Our DFT code, r²SCAN single point with band energies (16 atoms, 108 k-points, bands at 4 k-points): 18 s on 4 vCPUs (AMD EPYC).", "Our DFT code, r²SCAN DFPT Γ-point phonons, permittivity and Born charges with their ground state (16 atoms, 45 k-points, further k-points of its own for the field's response): 31 s on 16 vCPUs (AMD EPYC).", "pydefect, finite-size charge corrections, 17 runs: 2 to 3 s each on 4 vCPUs, summing to 44 s.", "Its runs, timed or not, include those on the perfect crystal, and any on an element, but not those behind its hull of competing phases."]}}